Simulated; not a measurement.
{"subject": "Segregation of Bi to the coincidence interface of Mo(110) with Ru(0001)", "series": ["Guests at the coincidence interface of Mo(110) with Ru(0001), in which the guest changes", "Bi at the interfaces of Mo (bcc), in which the other material or the faces that meet changes"], "method": "Plane-wave PAW r²SCAN, at a cutoff of 450 eV, with no spin–orbit coupling, zero-point energy or entropy. The periodic cell has 154 sites and one guest for every 1.05 nm² of the interface, 9.5 Å from its images. Its size is fixed, and its second interface, whose atoms are held, is 13.3 Å away across the Mo. The learned potential PET-MAD proposed forms at the interface from 33 starts. r²SCAN relaxed 7 of those forms, mostly the likeliest to be lowest. The perfect crystal, in a cell of 128 sites, was searched likewise. The starts had the guest both on sites and in holes, and an atom that it replaces goes to the perfect crystal. A guest beside a vacancy wasn't tried, and a large one may lie lower there. Nor was it tried on the sites of the Ru or inside that, where it may lie lower. Relaxations ran to 0.015 eV/Å, looser than the program's default, on 4 k-points with a Gaussian smearing of 0.25 eV. Each energy is a single point on 24 k-points, at a smearing of 0.15 eV, with a search for lower electronic states, extrapolated to no smearing. In those the program solves a few k-points and interpolates to the rest, which isn't its default, and the search's trials take a coarser mesh. The other cells' meshes are about as dense. The other methods are such single points on r²SCAN's lowest structures, scaled to their own volume of Mo: PBEsol (360 eV, lengths × 0.9932) and RPBE (360 eV, lengths × 1.008). Neighbours are an element's atoms up to 1.25 times as far as its nearest. A segregation energy is a form's energy less that of the guest's lowest form in the perfect crystal, so a negative one means that the interface binds it. Whether the guest would dissolve or precipitate isn't tested.", "known_errors": "In our tests on 6 cases at interfaces, twice the area moved the lowest segregation energy by 0.04 eV on average (8% of the mean size, and at most 0.11 eV), and the change in the work of separation by 0.07 eV on average (8% of the mean size, and at most 0.18 eV). Harder searches on other potentials found a form over 0.05 eV lower, in the bulk or at the interface, in none of 20 random cases, and on the faces in 4 of 20. None of those tests had a compound wire or SiO2. ", "lab_check": "Too few measurements could be compared to pass or fail our segregation energies at interfaces. Against the only one, a loosely measured enthalpy at Al's interface with Al₂O₃, r²SCAN bound the guest too weakly, by 57% of the measured size.", "clean_interface": {"method": "r²SCAN", "surface_cells_of_wire_and_partner": [15, 16], "angle_between_their_shortest_lattice_vectors_deg": 24.7, "wire_strain_percent": 0, "partner_principal_strains_percent": [3.0, 0.9], "wire_thickness_A": 13.3, "partner_thickness_A": 8.6, "wire_atoms_in_a_full_layer": 15, "wire_atoms_added_at_the_interface": 0, "wires_outer_layers": [{"atoms": 15, "spacing_from_the_partners_first_layer_A": 2.27}], "pairs_across_the_interface": {"Mo-Ru": {"shortest_A": 2.43, "within_3.6_A": {"pairs_per_nm2": 51.3, "mean_A": 2.94}}}, "work_of_separation_J_m2": 4.95, "work_of_parting_one_layer_within_the_wire_J_m2": 5.99, "found_by": "learned potentials' searches over translations and the number of the wire's atoms, with the lowest forms relaxed in r²SCAN. The orientation and termination were chosen, and the interface was kept sharp."}, "in_the_perfect_crystal": [{"form": "in place of Mo", "r²SCAN": {"site_without_the_guest": {"neighbours": "14 Mo at a mean 2.91 Å", "Voronoi_volume_A3": 15.6}, "guest_to_neighbours_A": {"Mo": [2.82, 2.82, 2.82, 2.82, 2.82, 2.82, 2.82, 2.82, 3.16, 3.16, 3.16, 3.16, 3.16, 3.16]}, "guest_Voronoi_volume_A3": 16.9, "largest_move_of_the_host_A": 0.09, "guest_Bader_charge_e": -0.39}}], "at_the_interface": [{"form": "in place of Mo, 1.1 Å from the plane", "such_places_per_nm2": 1.9, "r²SCAN": {"site_without_the_guest": {"neighbours": "1 Ru at a mean 2.43 Å and 10 Mo at a mean 2.90 Å", "Voronoi_volume_A3": 15.9}, "guest_to_neighbours_A": {"Ru": [2.57], "Mo": [2.78, 2.81, 2.82, 2.86, 2.88, 2.9, 3.1, 3.12, 3.15, 3.22]}, "guest_Voronoi_volume_A3": 17.6, "largest_move_of_the_host_A": 0.19, "guest_Bader_charge_e": -0.18, "segregation_energy_eV": -0.84}}, {"form": "in place of Mo, 1.1 Å from the plane (the roomiest site)", "such_places_per_nm2": 0.95, "r²SCAN": {"site_without_the_guest": {"neighbours": "1 Ru at a mean 2.43 Å and 10 Mo at a mean 2.90 Å", "Voronoi_volume_A3": 15.9}, "guest_to_neighbours_A": {"Ru": [2.56], "Mo": [2.77, 2.81, 2.83, 2.84, 2.89, 2.9, 3.08, 3.13, 3.14, 3.24]}, "guest_Voronoi_volume_A3": 17.5, "largest_move_of_the_host_A": 0.21, "guest_Bader_charge_e": -0.18, "segregation_energy_eV": -0.76}}, {"form": "in place of Mo, 1.1 Å from the plane", "such_places_per_nm2": 1.9, "r²SCAN": {"site_without_the_guest": {"neighbours": "3 Ru at a mean 2.82 Å and 10 Mo at a mean 2.91 Å", "Voronoi_volume_A3": 15.8}, "guest_to_neighbours_A": {"Ru": [2.66, 2.76, 3.25], "Mo": [2.82, 2.82, 2.84, 2.86, 2.92, 2.93, 3.12, 3.17, 3.2, 3.22]}, "guest_Voronoi_volume_A3": 17.3, "largest_move_of_the_host_A": 0.12, "guest_Bader_charge_e": -0.14, "segregation_energy_eV": -0.68}}, {"form": "in place of Mo, 1.2 Å from the plane", "such_places_per_nm2": 0.95, "r²SCAN": {"site_without_the_guest": {"neighbours": "3 Ru at a mean 2.78 Å and 10 Mo at a mean 2.89 Å", "Voronoi_volume_A3": 15.6}, "guest_to_neighbours_A": {"Ru": [2.61, 2.96, 2.96], "Mo": [2.79, 2.85, 2.85, 2.87, 2.91, 2.91, 3.01, 3.17, 3.17, 3.28]}, "guest_Voronoi_volume_A3": 17.2, "largest_move_of_the_host_A": 0.16, "guest_Bader_charge_e": -0.15, "segregation_energy_eV": -0.65}}, {"form": "in place of Mo, 1.1 Å from the plane", "such_places_per_nm2": 1.9, "r²SCAN": {"site_without_the_guest": {"neighbours": "2 Ru at a mean 2.72 Å and 10 Mo at a mean 2.90 Å", "Voronoi_volume_A3": 15.7}, "guest_to_neighbours_A": {"Ru": [2.58, 3.02, 3.2], "Mo": [2.79, 2.79, 2.85, 2.86, 2.87, 2.89, 3.11, 3.13, 3.22, 3.28]}, "guest_Voronoi_volume_A3": 17.3, "largest_move_of_the_host_A": 0.15, "guest_Bader_charge_e": -0.17, "segregation_energy_eV": -0.65}}, {"form": "in place of Mo, 1.1 Å from the plane", "such_places_per_nm2": 1.9, "r²SCAN": {"site_without_the_guest": {"neighbours": "3 Ru at a mean 2.82 Å and 10 Mo at a mean 2.90 Å", "Voronoi_volume_A3": 15.6}, "guest_to_neighbours_A": {"Ru": [2.6, 2.97, 3.06], "Mo": [2.79, 2.81, 2.82, 2.84, 2.86, 2.88, 3.12, 3.19, 3.26, 3.28]}, "guest_Voronoi_volume_A3": 17.1, "largest_move_of_the_host_A": 0.16, "guest_Bader_charge_e": -0.17, "segregation_energy_eV": -0.6}}, {"form": "in place of Mo, 1.1 Å from the plane (the tightest site)", "such_places_per_nm2": 1.9, "r²SCAN": {"site_without_the_guest": {"neighbours": "3 Ru at a mean 2.77 Å and 10 Mo at a mean 2.89 Å", "Voronoi_volume_A3": 15.3}, "guest_to_neighbours_A": {"Ru": [2.67, 2.85, 2.92], "Mo": [2.8, 2.81, 2.82, 2.82, 2.85, 2.87, 3.16, 3.24, 3.25, 3.26]}, "guest_Voronoi_volume_A3": 16.9, "largest_move_of_the_host_A": 0.15, "guest_Bader_charge_e": -0.18, "segregation_energy_eV": -0.54}}], "lowest_form": {"segregation_energy_eV": {"r²SCAN": -0.84, "PBEsol": -0.8, "RPBE": -0.8}, "agreement": "The methods agree on the sign. In r²SCAN, PBEsol and RPBE the interface binds the guest. They span 0.04 eV, or 5% of the largest."}, "cohesion": {"method": "The cell is parted between its two materials by 13 Å of vacuum, with a dipole correction, and relaxed. The change in the work of separation is the guest's energy on the faces less that in its lowest form at the interface (Rice and Wang's measure), so a positive one strengthens it and a negative one embrittles it. This is ideal brittle parting, with no plasticity, and it matters only as far as the guest gathers there. r²SCAN relaxed 3 of the potential's forms on the faces. The two materials stay joined at the cell's second interface.", "lab_check": "This sort missed its lab check, of the sign of a guest's effect on adhesion. With the guest in the lowest form that counted on either face, r²SCAN (in some cases r²SCAN+rVV10) had the right sign in 12 of 13 cases where it lowers a measured adhesion, and in 6 of 11 where it raises one (3 of 11 before we found values on oxides' faces unsound, and stopped counting them). With the guest kept on the wire's face those were 9 of 13 and 9 of 11. Most of the measurements are loose, and a bare face can be far more reactive than a real one.", "with_the_guest_on_the_face_of_the_wire": {"form": "added, 2.3 Å beyond the outermost plane of the face of Mo", "r²SCAN": {"guest_to_neighbours_A": {"Mo": [2.8, 2.8, 3.13, 3.13]}, "largest_move_of_the_host_A": 0.08, "guest_Bader_charge_e": -0.31, "change_in_work_function_eV": -0.02, "segregation_energy_eV": -4.18}, "change_in_work_of_separation_eV_per_guest": {"r²SCAN": -3.33, "PBEsol": -3.15, "RPBE": -3.28}, "at_this_coverage": {"r²SCAN": {"J_m2": -0.51, "percent_of_the_clean_work": -10.2}}, "agreement": "The methods agree on the sign. In r²SCAN, PBEsol and RPBE it lowers the work of separation of the interface. They span 0.18 eV, or 5% of the largest."}, "with_the_guest_on_the_face_of_the_other_material": {"form": "added, 2.2 Å beyond the outermost plane of the face of Ru", "r²SCAN": {"guest_to_neighbours_A": {"Ru": [2.73, 2.73, 2.74]}, "largest_move_of_the_host_A": 0.1, "guest_Bader_charge_e": 0.2, "change_in_work_function_eV": -0.21, "segregation_energy_eV": -4.13}, "change_in_work_of_separation_eV_per_guest": {"r²SCAN": -3.28, "PBEsol": -3.15, "RPBE": -3.19}, "at_this_coverage": {"r²SCAN": {"J_m2": -0.5, "percent_of_the_clean_work": -10.1}}, "agreement": "The methods agree on the sign. In r²SCAN, PBEsol and RPBE it lowers the work of this parting, which isn't the easiest. They span 0.13 eV, or 4% of the largest."}}, "structure": {"about": "The lowest form at the interface, relaxed in r²SCAN, in Å, from the guest outwards. The interface is normal to z.", "cell": [[-5.457, -7.718, 0.0], [11.824, -2.573, 0.0], [-0.055, -0.078, 21.991]], "atoms": "Bi 0.00 0.00 0.00; Ru 0.42 0.14 2.53; Mo -0.90 -1.30 -2.28; Mo 0.97 1.35 -2.26; Mo -2.82 0.01 0.02; Mo 1.04 -2.67 0.03; Mo -0.91 2.73 0.06; Mo 2.90 0.00 0.05; Mo -1.76 -2.54 0.04; Mo -1.79 1.31 -2.19; Mo 1.87 -1.27 -2.19; Mo 1.88 2.61 0.01; Ru -2.14 -0.98 2.36; Ru -1.92 1.68 2.27; Ru 0.08 -2.63 2.35; Ru 0.62 2.88 2.32; Ru 2.57 -1.48 2.31; Ru 2.87 1.34 2.28; Mo -3.58 2.55 0.04; Mo -3.62 -1.27 -2.21; Mo 0.04 -3.84 -2.21; Mo 0.02 0.02 -4.45; Mo 3.67 -2.56 0.06; Mo 0.02 3.89 -2.21; Mo 3.69 1.31 -2.20; Ru -1.22 0.30 4.46; Ru 1.06 -1.36 4.46; Ru 1.34 1.49 4.44; Ru -4.34 0.64 2.30; Ru -2.43 -3.75 2.21; Mo -2.69 -3.83 -2.21; Mo -2.71 0.03 -4.43; Mo -4.48 -2.64 0.03; Mo 0.94 -2.55 -4.43; Mo -4.53 1.32 -2.20; Mo -0.89 2.60 -4.43; Mo -2.70 3.89 -2.20; Mo 2.76 0.02 -4.43; Mo 4.53 2.61 0.04; Mo 2.78 -3.84 -2.21; Mo 4.60 -1.26 -2.20; Ru -1.70 4.38 2.37; Ru -1.47 -2.46 4.47; Ru 2.46 -4.16 2.23; Mo -1.80 -2.55 -4.44; Mo -5.46 0.00 0.06; Mo 1.85 2.60 -4.44; Ru -0.98 2.99 4.47; Mo 5.57 0.10 0.03; Ru 5.05 -0.48 2.34; Ru -4.69 -1.99 2.37; Ru 3.52 -0.18 4.43; Ru -3.68 -0.79 4.44; Ru -4.24 3.41 2.33; Ru -3.47 1.95 4.43; Ru 0.86 -4.04 4.41; Mo -3.61 2.59 -4.42; Mo 3.66 -2.54 -4.41; Ru 3.36 -2.89 4.45; Ru 5.48 2.32 2.32; Ru 3.83 2.56 4.42; Ru 0.42 0.16 6.52; Mo -6.33 -1.26 -2.19; Mo -4.53 -2.55 -4.42; Mo -0.90 -1.26 -6.65; Mo 0.92 1.31 -6.66; Mo 4.57 2.60 -4.43; Mo 6.40 1.31 -2.22; Ru -3.95 -3.53 4.43; Ru -2.09 -1.01 6.53; Ru -1.90 1.71 6.52; Mo -5.43 0.03 -4.43; Mo 1.84 -1.26 -6.65; Mo -1.81 1.31 -6.65; Mo 5.48 0.03 -4.42; Ru 0.14 -2.64 6.54; Ru 0.60 2.89 6.53; Ru 2.63 -1.49 6.52; Ru -3.27 4.66 4.42; Ru 2.95 1.27 6.49; Ru -6.88 -0.57 2.32; Ru -5.97 0.74 4.43; Ru 6.03 0.88 4.41; Mo -7.23 -2.48 0.06; Mo 0.01 -3.83 -6.65; Mo -3.63 -1.26 -6.65; Mo 3.65 1.31 -6.65; Mo 0.01 3.88 -6.65; Mo 7.29 2.54 0.00; Ru -4.39 0.67 6.48; Ru -2.37 -3.75 6.50; Ru -6.23 -1.99 4.45; Ru -1.68 4.44 6.54; Ru 2.46 -4.17 6.48; Mo 2.75 -3.83 -6.65; Mo -4.54 1.31 -6.65; Mo 4.57 -1.25 -6.65; Mo -2.71 3.88 -6.65; Mo 2.74 3.88 -6.66; Ru -4.59 -2.08 6.53; Ru 5.12 -0.41 6.49; Ru -4.18 3.36 6.51; Ru -1.13 0.25 8.62; Ru 0.95 -1.29 8.61; Ru 5.42 2.37 6.51; Ru 1.43 1.50 8.58; Mo 0.00 0.03 -8.86; Mo -7.25 -2.54 -4.42; Mo 7.30 2.60 -4.43; Ru -1.45 -2.48 8.71; Ru -0.99 2.98 8.71; Mo 0.92 -2.54 -8.86; Mo -6.35 -1.26 -6.65; Mo -0.91 2.60 -8.87; Mo -2.73 0.02 -8.87; Mo 2.73 0.04 -8.87; Mo 6.38 1.32 -6.65; Ru 3.57 -0.21 8.62; Ru -3.66 -0.70 8.58; Mo -1.82 -2.55 -8.87; Mo 1.82 2.59 -8.87; Ru -6.88 -0.55 6.52; Ru -3.47 1.99 8.67; Ru 0.91 -4.05 8.61; Ru 3.41 -2.85 8.74; Ru 3.90 2.56 8.67; Mo 3.65 -2.54 -8.86; Mo -3.63 2.60 -8.88; Ru -3.98 -3.52 8.62; Mo -4.55 -2.55 -8.87; Mo 4.55 2.60 -8.88; Ru -3.26 4.68 8.61; Mo -5.45 0.03 -8.87; Mo 5.47 0.04 -8.87; Ru 6.02 0.84 8.57; Ru -5.98 0.75 8.62; Ru -6.12 -2.08 8.61; Mo 0.76 1.18 10.89; Mo -0.95 -1.31 10.92; Mo -1.90 1.26 10.89; Mo 1.84 -1.33 10.91; Mo 3.55 1.23 10.88; Mo -0.05 3.84 10.92; Mo -0.09 -3.89 10.91; Mo -3.73 -1.43 10.89; Mo -7.28 -2.54 -8.86; Mo 7.29 2.61 -8.85; Mo 2.69 3.80 10.89; Mo 4.51 -1.30 10.91; Mo -4.61 1.22 10.88; Mo -2.77 3.79 10.91; Mo 2.64 -3.94 10.91; Mo 6.37 1.33 10.91; Mo -6.46 -1.25 10.91"}, "run_times": ["relaxations with the learned potential PET-MAD, which propose the guest's sites, 3 runs (128 to 154 atoms): 116 to 191 s each on 16 vCPUs (AMD EPYC, Intel Xeon).", "r²SCAN relaxation, 13 runs (128 to 154 atoms): 174 to 1,061 s each on 8 vCPUs (AMD EPYC, Intel Xeon).", "r²SCAN single point, with a search for lower electronic states, in the DFT code, 10 runs (128 to 154 atoms): 340 to 1,869 s each on 16 vCPUs (AMD EPYC, AMD EPYC 9755, Intel Xeon, Intel Xeon 6975P-C).", "PBEsol stresses of the perfect crystal, for its lattice, in the DFT code (1 atoms): 5 s on 16 vCPUs (AMD EPYC).", "PBEsol single point, with a search for lower electronic states, in the DFT code, 2 runs (128 to 154 atoms): 253 to 605 s each on 16 vCPUs (Intel Xeon).", "PBEsol single point, with a search for lower electronic states, in the DFT code (128 atoms): 25 s on one H200.", "RPBE stresses of the perfect crystal, for its lattice, in the DFT code (1 atoms): 4 s on 16 vCPUs (AMD EPYC).", "RPBE single point, with a search for lower electronic states, in the DFT code, 2 runs (128 to 154 atoms): 247 to 1,498 s each on 16 vCPUs (Intel Xeon, Intel Xeon 6975P-C).", "RPBE single point, with a search for lower electronic states, in the DFT code (128 atoms): 15 s on one H200.", "PBEsol single point, with a search for lower electronic states, in the DFT code, 5 runs (154 to 155 atoms): 29 to 43 s each on one H100.", "RPBE single point, with a search for lower electronic states, in the DFT code, 5 runs (154 to 155 atoms): 32 to 47 s each on one H100.", "r²SCAN relaxation (154 atoms): 15 s on one H200.", "r²SCAN relaxation, 3 runs (154 to 155 atoms): 18 to 23 s each on one H100.", "r²SCAN relaxation (154 atoms): 265 s on 16 vCPUs (AMD EPYC).", "r²SCAN single point, with a search for lower electronic states, in the DFT code (154 atoms): 91 s on one H200.", "r²SCAN single point, with a search for lower electronic states, in the DFT code, in which at least one calculation stopped for want of memory, 3 runs: 146 to 232 s each on 16 vCPUs (AMD EPYC, AMD EPYC 9755).", "r²SCAN single point, with a search for lower electronic states, in the DFT code, 3 runs (154 to 155 atoms): 95 to 99 s each on one H100."]}